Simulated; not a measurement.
{"formula": "SrGe2P2", "space_group": "P4_2mc", "property": "point defect", "of": {"defect": "As on P's site"}, "method": {"name": "HSE06 supercell at one k-point, with the atoms held where r²SCAN left them after a search in PBEsol, and corrected for its size", "program": "VASP 6.6.1, with our DFT code for the band gap and the permittivities, and pydefect 0.10.1 for the correction"}, "notes": ["Charges from +2 to −2 were calculated, in a supercell of 60 atoms whose images lie 10.7 Å apart. There, at one mean-value k-point, away from Γ, VASP relaxed 14 defect structures with PBEsol, and then, with r²SCAN, the best at each charge that the defect held. A relaxation stops, often at its first step in the second functional, once it is predicted to gain under 4 meV more in the first or 8 meV in the second, and that gain is counted. One that runs out of steps may have up to 50 meV left. The size correction (after Kumagai and Oba) uses a static permittivity of 17 to 21 by axis.", "VASP then ran HSE06 on one of the defect's structures and on the perfect cell, with the atoms held. Those are the states that were stable in r²SCAN or might become so, and the hybrid hasn't tested any other charge. The valence-band top is the perfect cell's highest level, moved by r²SCAN's step from its k-point to the true top, and the gap of 1.1 eV is HSE06's by our DFT code.", "An electron that might trap itself beside it wasn't sought. Only the nearest neighbours are listed, so longer bonds may be left out."], "values": {"host_band_gap_eV": 1.12, "stable_charges": [0], "transition_levels": []}, "structure": {"cell": {"a": 7.532, "c": 8.321}, "sites": [["Sr", "2a", 0, 0, 0], ["Sr", "2c", 0, 0.5, 0.0297], ["Ge", "4e", 0.1655, 0.5, 0.6195], ["Ge", "4e", 0.3301, 0.5, 0.3674], ["P", "8f", 0.2302, 0.2433, 0.7603]], "relaxed_in": "r²SCAN", "starting_structure": "a guess, made by putting other elements into another crystal's structure, and relaxing or resizing it with learned potentials"}, "ground_state": {"method": "r²SCAN", "program": "our DFT code", "energy_above_hull_meV_per_atom": 21, "magnetic_order": "none"}, "notes_on_the_results": {"notes": ["The defect is neutral at every Fermi level, with no level found in the gap. No positive state was found to be stable in the gap. No negative state was found to be stable in the gap.", "Counting from the valence-band top, the study from r²SCAN's energies, in the same gap, has no level in the gap.", "At a charge of 0, it has 2 Ge at 2.41 Å, where P had 2 Ge at 2.31 Å.", "The remaining notes are on the crystal's structure and ground state.", "At its size, the gap in r²SCAN is typically 20 to 40% too narrow, by our tests, and can be under half the real one."], "on_the_method": {"known_error": "This sort of defect wasn't checked systematically, but donors' levels deeper than 0.1 eV were 0.3 eV from measured ones on average, and anion vacancies' 0.5 eV."}}, "run_times": {"this_property": ["Our DFT code, r²SCAN single point (20 atoms, 3×3×3 k-mesh): 15 s on 4 vCPUs (AMD EPYC).", "Our DFT code, HSE06 single point with band energies (20 atoms, 32 k-points, bands at 2 k-points): 2.7 min on 16 vCPUs (AMD EPYC).", "Our DFT code, r²SCAN single point with band energies (20 atoms, 54 k-points, bands at 4 k-points): 21 s on 4 vCPUs (AMD EPYC).", "Our DFT code, r²SCAN DFPT Γ-point phonons, permittivity and Born charges with their ground state (20 atoms, 48 k-points, 6×6×6 k-mesh for the density and further k-points of its own for the field's response): 3.0 min on 16 vCPUs (Intel Xeon).", "pydefect, finite-size charge corrections, 11 runs: 2 to 3 s each on 4 vCPUs, summing to 27 s.", "Its runs, timed or not, include those on the perfect crystal, and the semilocal search for the defect's structures."]}}